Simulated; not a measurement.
{"material": "amorphous Ge₁₇Se₈₃", "nominal_atomic_percent": {"Ge": 17.0, "Se": 83.0}, "how_its_cells_were_made": "A learned potential (a NEP) cooled 6 melts of about 100 atoms (starting temperature 1200 K) at 0.7 K/ps, under 0.3 GPa, and another, PET-MAD, annealed them. VASP, in r²SCAN+rVV10 without spin, then relaxed each glass's atoms and volume at 0 K. The melts were cooled under a load, which was chosen to bring six trial glasses near their measured densities. So fast a quench leaves more disorder than a real glass has, and the composition may really crystallise or unmix.", "cell": "Number 6 of 6. One cell's values scatter about the glass's.", "atoms_in_the_cell": {"Ge": 17, "Se": 83}, "structure": {"method": "A learned potential's quench, last relaxed in r²SCAN+rVV10 by our DFT code.", "cubic_cell_side_angstrom": 14.604, "positions_angstrom": {"Ge": [[1.15, 10.66, 13.16], [13.2, 3.89, 8.91], [13.36, 9.97, 11.48], [12.2, 7.32, 9.3], [4.35, 9.26, 13.69], [3.91, 2.39, 6.82], [7.4, 2.69, 13.03], [10.24, 0.8, 12.39], [6.64, 5.99, 12.44], [7.16, 3.5, 6.34], [11.55, 7.19, 2.56], [13.26, 1.56, 3.48], [10.38, 4.7, 6.94], [0.7, 2.57, 0.79], [4.43, 5.97, 6.42], [2.27, 14.38, 8.51], [7.76, 9.54, 13.24]], "Se": [[0.6, 2.71, 9.35], [8.95, 8.71, 6.91], [13.21, 1.38, 1.11], [11.14, 6.18, 14.13], [2.42, 0.63, 6.3], [8.8, 10.33, 8.64], [0.31, 13.9, 14.06], [6.29, 5.25, 7.7], [10.21, 6.05, 8.93], [0.23, 5.34, 13.47], [4.08, 0.58, 9.82], [8.22, 13.01, 4.79], [1.01, 3.18, 13.11], [10.19, 11.81, 12.34], [4.89, 11.65, 4.49], [9.06, 2.85, 7.57], [2.57, 12.04, 8.75], [11.3, 3.25, 10.23], [14.15, 6.7, 4.75], [4.2, 13.4, 14.24], [13.53, 7.7, 1.33], [13.46, 10.6, 13.75], [5.0, 12.02, 8.54], [3.77, 1.11, 14.04], [14.16, 6.0, 9.49], [9.43, 5.78, 5.0], [9.51, 8.39, 2.12], [1.64, 12.85, 12.38], [10.03, 12.2, 7.95], [13.91, 14.28, 4.81], [4.57, 13.58, 3.23], [6.93, 11.42, 12.06], [2.98, 7.15, 7.87], [3.96, 8.2, 3.32], [8.36, 13.59, 7.1], [7.87, 4.19, 4.21], [12.24, 1.27, 11.24], [11.68, 8.3, 11.39], [9.57, 10.31, 3.52], [5.54, 7.36, 4.84], [4.73, 8.29, 8.93], [5.89, 13.45, 1.27], [8.07, 0.45, 3.61], [11.12, 2.36, 4.13], [11.99, 7.64, 4.86], [7.41, 4.15, 11.15], [5.9, 3.45, 0.08], [1.15, 13.38, 1.57], [6.29, 9.11, 0.45], [12.34, 12.12, 2.33], [8.08, 7.73, 11.72], [4.86, 10.36, 11.63], [4.41, 6.12, 11.6], [7.9, 9.73, 5.07], [8.54, 0.37, 10.79], [9.96, 1.13, 2.45], [3.06, 10.16, 4.26], [1.02, 9.26, 11.22], [12.63, 4.03, 6.59], [2.55, 10.11, 0.41], [0.35, 4.49, 2.13], [3.29, 7.17, 13.36], [3.16, 4.2, 5.49], [12.58, 11.8, 10.12], [12.07, 12.87, 4.57], [6.8, 0.49, 12.39], [2.81, 1.64, 1.53], [0.48, 3.01, 3.99], [4.12, 2.83, 9.15], [10.8, 5.13, 1.66], [9.89, 10.2, 14.08], [0.16, 0.36, 9.45], [14.56, 11.44, 2.27], [14.55, 9.68, 7.72], [10.66, 13.59, 13.84], [5.21, 10.04, 7.36], [12.34, 8.99, 7.59], [9.67, 2.63, 13.77], [0.3, 8.25, 3.18], [6.85, 5.62, 0.16], [12.55, 4.83, 12.93], [5.94, 1.52, 6.01], [14.14, 11.96, 8.36]]}}, "density": {"method": "The volume that VASP's r²SCAN+rVV10 gave after the learned potential's quench.", "known_error": "It was about 4% under the measured density in 32 chalcogenide glasses and films.", "g_per_cm3": 4.15}, "thermal_conductivity": {"method": "Calculated by the harmonic theory of Allen and Feldman, in r²SCAN+rVV10 without spin, by our plane-wave PAW DFT code. That relaxed the cell's atoms again at its volume, to 0.003 eV/Å, and found its force constants by perturbation theory, at 300 eV and Γ. They were interpolated to 4×4×4 wavevectors, with the long-ranged forces of the Born charges. A mode's diffusivity sums its couplings to the others by the heat flux, and we gave that sum's delta function a Gaussian's standard deviation of 0.37 meV, which is four spacings of the lower half of the modes. The modes have Bose–Einstein statistics, and the structure is frozen at every temperature. Anharmonicity, the long free paths of sound waves, any electrons' heat and a film's interfaces are left out.", "known_error": "It usually reads low, and it failed its check on changes. For about 35 chalcogenide glasses and films at room temperature, it gave a median of about 0.75 of the measured value, and 0.6 to 1.15 for eight in ten. Most bulk selenides read about 0.7, as did Ge₂Sb₂Te₅, the best-measured film, while one laboratory's films and two Te-rich glasses mostly read high. It followed the changes among bulk Ge–Ga–Se glasses, but among like tellurides it did worse than assuming none. Other temperatures are unchecked, and many such glasses soften or crystallise below 600 K.", "at_300_k_w_per_m_k": 0.129, "along_x_y_and_z_at_300_k_w_per_m_k": [0.135, 0.165, 0.0858], "by_temperature_w_per_m_k": {"100 K": 0.117, "150 K": 0.124, "200 K": 0.126, "250 K": 0.128, "300 K": 0.129, "400 K": 0.13, "500 K": 0.13, "600 K": 0.13}}, "dielectric_response": {"method": "Perturbation theory in r²SCAN+rVV10 by our DFT code, on one shifted k-point, with the ions' part from the harmonic modes at Γ. One soft mode can dominate that part in a cell.", "known_error": "These weren't checked against measurements, and defect levels in a quenched cell's gap can inflate them. In 99 chalcogenide cells the electronic constant was a median 6% above that of a method in VASP, and the static one 9%.", "electronic_dielectric_constant": 6.4, "static_dielectric_constant": 8.22, "mean_born_charges_e": {"Ge": 2.37, "Se": -0.48}}, "run_times": ["r²SCAN+rVV10 relaxation, perturbation theory with a field and Allen–Feldman sums in our DFT code (100 atoms): 1,118 s on 16 vCPUs (AMD EPYC)."]}